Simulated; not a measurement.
{"formula": "K2Si2O5", "space_group": "Cc", "property": "point defect", "of": {"defect": "P on Si's site", "site": ["Si", "4a", 0.3416, 0.4823, 0.6433]}, "method": {"name": "r²SCAN supercell at one k-point, searched from several starting structures in PBEsol, corrected for its size, and set against HSE06's band edges", "program": "VASP 6.6.1, with our DFT code for the band edges and the permittivity, and pydefect 0.10.1 for the correction"}, "notes": ["Only the nearest neighbours are listed, so longer bonds may be left out.", "The remaining notes are on the crystal's structure and ground state.", "The gap in r²SCAN is typically 20 to 30% too narrow, by our tests."], "caution": "Some of these results are doubtful; see the notes after them.", "structure": {"cell": {"a": 16.445, "b": 11.258, "c": 9.958, "beta": 116.19}, "sites": [["K", "4a", 0, 0.015, 0], ["K", "4a", 0.0221, 0.2366, 0.7626], ["K", "4a", 0.0611, 0.4768, 0.9441], ["K", "4a", 0.1587, 0.2236, 0.6012], ["K", "4a", 0.3106, 0.2318, -0.0035], ["K", "4a", 0.363, 0.2413, 0.4082], ["Si", "4a", 0.1046, 0.2713, 0.2158], ["Si", "4a", 0.2007, 0.0269, 0.3541], ["Si", "4a", 0.2205, 0.4839, 0.8026], ["Si", "4a", 0.3284, 0.0175, 0.7001], ["Si", "4a", 0.3416, 0.4823, 0.6433], ["Si", "4a", 0.446, 0.2525, 0.8028], ["O", "4a", 0.0404, 0.298, 0.3023], ["O", "4a", 0.047, 0.2432, 0.0455], ["O", "4a", 0.1199, 0.058, 0.7625], ["O", "4a", 0.1614, 0.3804, 0.8191], ["O", "4a", 0.1658, 0.3915, 0.2402], ["O", "4a", 0.1791, 0.1705, 0.3202], ["O", "4a", 0.2374, 0.015, 0.5372], ["O", "4a", 0.2557, 0.4411, 0.677], ["O", "4a", 0.2907, 0.0039, 0.828], ["O", "4a", 0.3086, 0.4815, 0.4605], ["O", "4a", 0.3647, 0.1558, 0.7126], ["O", "4a", 0.3818, 0.3959, 0.22], ["O", "4a", 0.4004, 0.0818, 0.2235], ["O", "4a", 0.4155, 0.3716, 0.6954], ["O", "4a", 0.4641, 0.2762, 0.9689]], "relaxed_in": "r²SCAN", "starting_structure": "a measured one from the Crystallography Open Database"}, "values": {"stable_charges": null, "transition_levels": null, "formation_energy_with_fermi_level_at_valence_band_top_eV": null, "formation_energy_with_fermi_level_in_mid_gap_eV": null}, "ground_state": {"method": "r²SCAN", "program": "our DFT code", "energy_above_hull_meV_per_atom": 0, "magnetic_order": "none"}, "notes_on_the_results": {"notes": ["Charges from +1 to −1 were calculated, in a supercell of 54 atoms whose images lie 10.0 Å apart. There, at one mean-value k-point, away from Γ, VASP relaxed 14 defect structures with PBEsol, and then, with r²SCAN, the best at each charge that the defect held. A relaxation stops, often at its first step in the second functional, once it is predicted to gain under 4 meV more in the first or 8 meV in the second, and that gain is counted. One that runs out of steps may have up to 50 meV left. The size correction (after Kumagai and Oba) uses a static permittivity of 5.5 to 7.3 by axis. Of three sites it is on the one that is lowest at a charge of +1, by 0.01 and 0.08 eV in PBEsol. Its other charges were started only there, and on another site its levels may differ. Of the six sites that Si has, only three were calculated.", "The band edges are HSE06's, by our DFT code, 6.2 eV apart. Aligned by the mean electrostatic potential, HSE06's valence-band top lies 0.81 eV below r²SCAN's, and its conduction-band bottom 0.27 eV above r²SCAN's, whose gap is 5.09 eV with the supercell's settings. Unless it is said below, a deep level stays put while those edges move, so its depth changes by that edge's shift.", "The defect's levels aren't settled, since at a charge of −1 the whole cell rearranged. Started from the same rearrangement, the perfect supercell gains nothing that matters in PBEsol, so the rearrangement is the defect's own, and reaches too far for this cell.", "The study goes on without counting those runs of the defect, so none of the numbers below is settled. As the Fermi level rises through the gap, the defect's charge goes from +1 to −1. (+1/−1) lies 4.66 eV above the valence-band top and 1.51 eV below the conduction-band bottom. It takes more than one electron at once (negative U), and there the charge 0 lies 0.65 eV higher. A missing state could only deepen the donor level.", "At a charge of +1, it has 4 O at 1.48 to 1.57 Å, where Si had 4 O at 1.57 to 1.66 Å. At a charge of −1, it has 3 O at 1.53 to 1.68 Å, where Si had 4 O at 1.57 to 1.66 Å (of which 1 O is now 3.31 Å away), and lies 1.3 Å off the site, and one O atom has moved 0.8 Å away from the defect's site.", "Formation energy, not settled: 0.77 eV with the Fermi level in mid-gap (−2.32 eV at the valence-band top and 0.83 eV at the conduction-band bottom), under the conditions of growth that favour the defect most, with chemical potentials, counted from the elements at 0 K, of −0.19 eV for P and −1.55 eV for Si, in equilibrium with solid K₂Si₄O₉ from the Materials Project, solid K₃P₇ (structure by analogy) and solid K₃PO₄ from the Materials Project. Where the energy is below zero, the defect would form until it had moved the Fermi level.", "At a charge of −1 at least one starting structure didn't settle, or rearranged the whole cell, and is left out.", "These further numbers aren't settled. Another state at a charge of −1 isn't counted, since the whole cell rearranged. If it is counted, then by r²SCAN's own states, at +1, 0 and −1, (+1/−1) lies 1.94 eV below the conduction-band bottom.", "Another form of this crystal is 4 meV per atom lower, so this one may be unstable to a distortion that this supercell can't hold."], "on_the_method": {"known_error": "Twenty donors' levels were 0.15 eV from measured ones on average, but the seven deeper than 0.1 eV were 0.4 off and the worst 1.4; formation energies were 0.5 eV off for Schottky and Frenkel pairs, nearly all in halides, and a like calculation of neutral oxygen vacancies was 0.8 eV off."}}, "run_times": {"this_property": ["Our DFT code, r²SCAN single point (54 atoms, 12 k-points): 25 s on 16 vCPUs (Intel Xeon).", "Our DFT code, HSE06 single point (54 atoms, 9 k-points): 2.9 min on 32 vCPUs (Intel Xeon).", "Our DFT code, r²SCAN single point with band energies (54 atoms, 3×3×3 k-mesh, bands at 4 k-points): 20 s on 16 vCPUs (Intel Xeon).", "Our DFT code, r²SCAN DFPT Γ-point phonons, permittivity and Born charges with their ground state (54 atoms, 12 k-points, further k-points of its own for the field's response): 6.5 min on 16 vCPUs (Intel Xeon).", "pydefect, finite-size charge corrections, 14 runs: 2 to 3 s each on 4 vCPUs, summing to 30 s.", "Its runs, timed or not, include those on the perfect crystal, and any on an element, but not those behind its hull of competing phases."]}}